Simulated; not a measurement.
{"material": "amorphous Ga₀.₉Ba₀.₁O₁.₄₅ on 4H-SiC", "family": "amorphous insulators on GaN and silicon carbide", "design": {"channel": "4H-SiC", "host": "Ga", "guest": "Ba", "share": 0.1, "nitrogen": 0}, "what": "one periodic stack of amorphous Ga₀.₉Ba₀.₁O₁.₄₅ and 4H-SiC(0001), with two interfaces", "formula": "Ba5Ga42C120H24O80Si120", "method": "Quenched from the melt with the learned potential PET-MAD, and partly relaxed in r²SCAN with the channel's inner planes held. The barriers use this stack's line-up, HSE06 edges for the channel, and dielectric-dependent PBE0 edges for the vibrating glass. The channel is two mirrored halves, whose backs are capped with hydrogen and face each other across a gap.", "check_against_measurements": {"summary": "Barriers for holes were compared with 18 photoemission values from three groups, mostly of simple oxides on GaN. A change of insulator within one group's values was 0.63 eV off, against 1.03 eV for predicting no change, but among the metal oxides alone it was hardly better than predicting no change. Barriers for electrons failed the same check (1.6 eV off, no better than no change), and oxynitrides, the interface's own dipole and the other properties are unchecked.", "properties": {"barrier for holes": {"bar": "missed, with an error in a change of 0.63 eV, where 0.5 was allowed and predicting no change gives 1.03", "least_change_taken_as_resolved": "0.65 eV"}}, "failed": {"barrier for electrons": "an error in a change of 1.63 eV, against a bar of 0.50 and 1.60 for predicting no change"}}, "known_limit": "Against 12 measured cases on GaN and SiC, ten of this method's conduction edges were within about 0.8 eV, as often high as low. MgO's was about 3 eV too low, and that of an oxide of Al and Ti 1.5 eV too high. So a change in the barrier for electrons between insulators was no better than predicting none.", "caveats": ["By our own rule, a cell is partly crystallised if its cations' strongest Bragg peak is over half a perfect crystal's. Glassy ones have 0.15 to 0.4 of it, and some lie between.", "The hybrid's gaps of these glasses can miss those of real films by about 2 eV either way. Silica's is 9.9 eV against a measured 8.9 (Afanas'ev and Stesmans, 2000), and MgO's barriers on GaN are 2.3 eV for holes and 0.1 for electrons, against a measured 1.2 and 2.8 (Supardan and colleagues, 2019)."], "quench_ps": 13.8, "partly_crystallised": false, "strongest_bragg_peak_of_the_cations": 0.27, "barriers_ev": {"electrons": -0.276, "holes": 2.238}, "r2scan_gap_at_one_k_point_ev": 2.542, "largest_force_left_ev_angstrom": 0.108, "structure_from_learned_potential": {"lattice_angstrom": [[9.228, 5.328, 0.0], [-9.228, 5.328, 0.0], [0.0, 0.0, 45.452]], "sites_fractional": [["Si", 0.0036, 0.5078, 0.6022], ["Si", 0.1716, 0.8406, 0.6025], ["Si", 0.0011, 0.0081, 0.6038], ["Si", 0.1687, 0.3415, 0.6026], ["Si", 0.3329, 0.6703, 0.603], ["Si", 0.3319, 0.1713, 0.6033], ["Si", 0.5013, 0.507, 0.6037], ["Si", 0.6714, 0.8402, 0.6035], ["Si", 0.5021, 0.0139, 0.6031], ["Si", 0.6731, 0.3431, 0.6029], ["Si", 0.8345, 0.6729, 0.6034], ["Si", 0.8369, 0.1754, 0.6018], ["C", 0.169, 0.6725, 0.5885], ["C", 0.335, 0.0076, 0.5884], ["C", 0.1672, 0.1733, 0.5894], ["C", 0.3354, 0.5053, 0.5889], ["C", 0.502, 0.8411, 0.5912], ["C", 0.5017, 0.3387, 0.5904], ["C", 0.6679, 0.6721, 0.5893], ["C", 0.8351, 0.0062, 0.5891], ["C", 0.6702, 0.1746, 0.5886], ["C", 0.8375, 0.5085, 0.5888], ["C", 0.002, 0.8403, 0.5902], ["C", 0.0031, 0.3408, 0.5887], ["Si", 0.1669, 0.6674, 0.5473], ["Si", 0.3336, 0.0013, 0.5474], ["Si", 0.1666, 0.1676, 0.5477], ["Si", 0.3337, 0.5007, 0.5476], ["Si", 0.5003, 0.8347, 0.5483], ["Si", 0.5001, 0.3341, 0.5482], ["Si", 0.6667, 0.6674, 0.5478], ["Si", 0.8335, 0.0007, 0.5476], ["Si", 0.667, 0.1678, 0.5474], ["Si", 0.834, 0.5015, 0.5475], ["Si", 0.0001, 0.8345, 0.5481], ["Si", 0.0006, 0.3346, 0.5473], ["C", 0.1667, 0.5, 0.5338], ["C", 0.3333, 0.8333, 0.5338], ["C", 0.1667, 1.0, 0.5338], ["C", 0.3333, 0.3333, 0.5338], ["C", 0.5, 0.6667, 0.5338], ["C", 0.5, 0.1667, 0.5338], ["C", 0.6667, 0.5, 0.5338], ["C", 0.8333, 0.8333, 0.5338], ["C", 0.6667, 1.0, 0.5338], ["C", 0.8333, 0.3333, 0.5338], ["C", 0.0, 0.6667, 0.5338], ["C", 0.0, 0.1667, 0.5338], ["Si", 0.1667, 0.5, 0.4921], ["Si", 0.3333, 0.8333, 0.4921], ["Si", 0.1667, 1.0, 0.4921], ["Si", 0.3333, 0.3333, 0.4921], ["Si", 0.5, 0.6667, 0.4921], ["Si", 0.5, 0.1667, 0.4921], ["Si", 0.6667, 0.5, 0.4921], ["Si", 0.8333, 0.8333, 0.4921], ["Si", 0.6667, 1.0, 0.4921], ["Si", 0.8333, 0.3333, 0.4921], ["Si", 0.0, 0.6667, 0.4921], ["Si", 0.0, 0.1667, 0.4921], ["C", 0.1667, 0.6667, 0.4783], ["C", 0.3333, 0.0, 0.4783], ["C", 0.1667, 0.1667, 0.4783], ["C", 0.3333, 0.5, 0.4783], ["C", 0.5, 0.8333, 0.4783], ["C", 0.5, 0.3333, 0.4783], ["C", 0.6667, 0.6667, 0.4783], ["C", 0.8333, 0.0, 0.4783], ["C", 0.6667, 0.1667, 0.4783], ["C", 0.8333, 0.5, 0.4783], ["C", 0.0, 0.8333, 0.4783], ["C", 0.0, 0.3333, 0.4783], ["Si", 0.1667, 0.6667, 0.4367], ["Si", 0.3333, 0.0, 0.4367], ["Si", 0.1667, 0.1667, 0.4367], ["Si", 0.3333, 0.5, 0.4367], ["Si", 0.5, 0.8333, 0.4367], ["Si", 0.5, 0.3333, 0.4367], ["Si", 0.6667, 0.6667, 0.4367], ["Si", 0.8333, 0.0, 0.4367], ["Si", 0.6667, 0.1667, 0.4367], ["Si", 0.8333, 0.5, 0.4367], ["Si", 0.0, 0.8333, 0.4367], ["Si", 0.0, 0.3333, 0.4367], ["C", 1.0, 0.5, 0.423], ["C", 0.1667, 0.8333, 0.423], ["C", 0.0, 0.0, 0.423], ["C", 0.1667, 0.3333, 0.423], ["C", 0.3333, 0.6667, 0.423], ["C", 0.3333, 0.1667, 0.423], ["C", 0.5, 0.5, 0.423], ["C", 0.6667, 0.8333, 0.423], ["C", 0.5, 1.0, 0.423], ["C", 0.6667, 0.3333, 0.423], ["C", 0.8333, 0.6667, 0.423], ["C", 0.8333, 0.1667, 0.423], ["Si", 1.0, 0.5, 0.3813], ["Si", 0.1667, 0.8333, 0.3813], ["Si", 0.0, 0.0, 0.3813], ["Si", 0.1667, 0.3333, 0.3813], ["Si", 0.3333, 0.6667, 0.3813], ["Si", 0.3333, 0.1667, 0.3813], ["Si", 0.5, 0.5, 0.3813], ["Si", 0.6667, 0.8333, 0.3813], ["Si", 0.5, 1.0, 0.3813], ["Si", 0.6667, 0.3333, 0.3813], ["Si", 0.8333, 0.6667, 0.3813], ["Si", 0.8333, 0.1667, 0.3813], ["C", 0.1667, 0.6667, 0.3675], ["C", 0.3333, 0.0, 0.3675], ["C", 0.1667, 0.1667, 0.3675], ["C", 0.3333, 0.5, 0.3675], ["C", 0.5, 0.8333, 0.3675], ["C", 0.5, 0.3333, 0.3675], ["C", 0.6667, 0.6667, 0.3675], ["C", 0.8333, 0.0, 0.3675], ["C", 0.6667, 0.1667, 0.3675], ["C", 0.8333, 0.5, 0.3675], ["C", 0.0, 0.8333, 0.3675], ["C", 0.0, 0.3333, 0.3675], ["H", 0.1667, 0.6667, 0.3439], ["H", 0.3333, 0.0, 0.3439], ["H", 0.1667, 0.1667, 0.3439], ["H", 0.3333, 0.5, 0.3439], ["H", 0.5, 0.8333, 0.3439], ["H", 0.5, 0.3333, 0.3439], ["H", 0.6667, 0.6667, 0.3439], ["H", 0.8333, 0.0, 0.3439], ["H", 0.6667, 0.1667, 0.3439], ["H", 0.8333, 0.5, 0.3439], ["H", 0.0, 0.8333, 0.3439], ["H", 0.0, 0.3333, 0.3439], ["Si", 0.9982, 0.5037, 0.999], ["Si", 0.1652, 0.8324, 0.0005], ["Si", 0.9994, 0.0024, 0.0012], ["Si", 0.1661, 0.3347, 0.0021], ["Si", 0.3303, 0.6692, 0.9994], ["Si", 0.3338, 0.1694, 0.0013], ["Si", 0.4992, 0.4984, 0.9986], ["Si", 0.6664, 0.8342, 0.0007], ["Si", 0.501, 0.0, 0.9993], ["Si", 0.6646, 0.3318, 0.9994], ["Si", 0.8271, 0.6626, 0.9985], ["Si", 0.8319, 0.1656, 0.9992], ["C", 0.1645, 0.6667, 0.0139], ["C", 0.3333, 0.0005, 0.0135], ["C", 0.1665, 0.1664, 0.0151], ["C", 0.3354, 0.5039, 0.0133], ["C", 0.4988, 0.8337, 0.0136], ["C", 0.5002, 0.3342, 0.0137], ["C", 0.6645, 0.6658, 0.0133], ["C", 0.8332, 0.0013, 0.0141], ["C", 0.6659, 0.1669, 0.0133], ["C", 0.8303, 0.4992, 0.0132], ["C", 0.9963, 0.8314, 0.0129], ["C", 0.9967, 0.3351, 0.0133], ["Si", 0.1662, 0.6664, 0.0554], ["Si", 0.3335, 1.0, 0.0553], ["Si", 0.1666, 0.1663, 0.056], ["Si", 0.3345, 0.5014, 0.0551], ["Si", 0.4996, 0.8333, 0.0552], ["Si", 0.5002, 0.3337, 0.0554], ["Si", 0.6662, 0.6663, 0.0551], ["Si", 0.8334, 0.0004, 0.0555], ["Si", 0.6666, 0.1668, 0.0551], ["Si", 0.8328, 0.4998, 0.055], ["Si", 0.9989, 0.8325, 0.0551], ["Si", 0.9988, 0.3338, 0.055], ["C", 0.1667, 0.5, 0.0691], ["C", 0.3333, 0.8333, 0.0691], ["C", 0.1667, 1.0, 0.0691], ["C", 0.3333, 0.3333, 0.0691], ["C", 0.5, 0.6667, 0.0691], ["C", 0.5, 0.1667, 0.0691], ["C", 0.6667, 0.5, 0.0691], ["C", 0.8333, 0.8333, 0.0691], ["C", 0.6667, 1.0, 0.0691], ["C", 0.8333, 0.3333, 0.0691], ["C", 0.0, 0.6667, 0.0691], ["C", 0.0, 0.1667, 0.0691], ["Si", 0.1667, 0.5, 0.1108], ["Si", 0.3333, 0.8333, 0.1108], ["Si", 0.1667, 1.0, 0.1108], ["Si", 0.3333, 0.3333, 0.1108], ["Si", 0.5, 0.6667, 0.1108], ["Si", 0.5, 0.1667, 0.1108], ["Si", 0.6667, 0.5, 0.1108], ["Si", 0.8333, 0.8333, 0.1108], ["Si", 0.6667, 1.0, 0.1108], ["Si", 0.8333, 0.3333, 0.1108], ["Si", 0.0, 0.6667, 0.1108], ["Si", 0.0, 0.1667, 0.1108], ["C", 0.1667, 0.6667, 0.1247], ["C", 0.3333, 0.0, 0.1247], ["C", 0.1667, 0.1667, 0.1247], ["C", 0.3333, 0.5, 0.1247], ["C", 0.5, 0.8333, 0.1247], ["C", 0.5, 0.3333, 0.1247], ["C", 0.6667, 0.6667, 0.1247], ["C", 0.8333, 0.0, 0.1247], ["C", 0.6667, 0.1667, 0.1247], ["C", 0.8333, 0.5, 0.1247], ["C", 0.0, 0.8333, 0.1247], ["C", 0.0, 0.3333, 0.1247], ["Si", 0.1667, 0.6667, 0.1662], ["Si", 0.3333, 0.0, 0.1662], ["Si", 0.1667, 0.1667, 0.1662], ["Si", 0.3333, 0.5, 0.1662], ["Si", 0.5, 0.8333, 0.1662], ["Si", 0.5, 0.3333, 0.1662], ["Si", 0.6667, 0.6667, 0.1662], ["Si", 0.8333, 0.0, 0.1662], ["Si", 0.6667, 0.1667, 0.1662], ["Si", 0.8333, 0.5, 0.1662], ["Si", 0.0, 0.8333, 0.1662], ["Si", 0.0, 0.3333, 0.1662], ["C", 1.0, 0.5, 0.1799], ["C", 0.1667, 0.8333, 0.1799], ["C", 0.0, 0.0, 0.1799], ["C", 0.1667, 0.3333, 0.1799], ["C", 0.3333, 0.6667, 0.1799], ["C", 0.3333, 0.1667, 0.1799], ["C", 0.5, 0.5, 0.1799], ["C", 0.6667, 0.8333, 0.1799], ["C", 0.5, 1.0, 0.1799], ["C", 0.6667, 0.3333, 0.1799], ["C", 0.8333, 0.6667, 0.1799], ["C", 0.8333, 0.1667, 0.1799], ["Si", 1.0, 0.5, 0.2216], ["Si", 0.1667, 0.8333, 0.2216], ["Si", 0.0, 0.0, 0.2216], ["Si", 0.1667, 0.3333, 0.2216], ["Si", 0.3333, 0.6667, 0.2216], ["Si", 0.3333, 0.1667, 0.2216], ["Si", 0.5, 0.5, 0.2216], ["Si", 0.6667, 0.8333, 0.2216], ["Si", 0.5, 1.0, 0.2216], ["Si", 0.6667, 0.3333, 0.2216], ["Si", 0.8333, 0.6667, 0.2216], ["Si", 0.8333, 0.1667, 0.2216], ["C", 0.1667, 0.6667, 0.2355], ["C", 0.3333, 0.0, 0.2355], ["C", 0.1667, 0.1667, 0.2355], ["C", 0.3333, 0.5, 0.2355], ["C", 0.5, 0.8333, 0.2355], ["C", 0.5, 0.3333, 0.2355], ["C", 0.6667, 0.6667, 0.2355], ["C", 0.8333, 0.0, 0.2355], ["C", 0.6667, 0.1667, 0.2355], ["C", 0.8333, 0.5, 0.2355], ["C", 0.0, 0.8333, 0.2355], ["C", 0.0, 0.3333, 0.2355], ["H", 0.1667, 0.6667, 0.259], ["H", 0.3333, 0.0, 0.259], ["H", 0.1667, 0.1667, 0.259], ["H", 0.3333, 0.5, 0.259], ["H", 0.5, 0.8333, 0.259], ["H", 0.5, 0.3333, 0.259], ["H", 0.6667, 0.6667, 0.259], ["H", 0.8333, 0.0, 0.259], ["H", 0.6667, 0.1667, 0.259], ["H", 0.8333, 0.5, 0.259], ["H", 0.0, 0.8333, 0.259], ["H", 0.0, 0.3333, 0.259], ["Ga", 0.6501, 0.1659, 0.9365], ["O", 0.6801, 0.0417, 0.6803], ["O", 0.4459, 0.3907, 0.857], ["O", 0.8176, 0.1582, 0.8692], ["O", 0.5907, 0.4422, 0.7958], ["O", 0.0015, 0.1875, 0.9151], ["Ga", 0.8362, 0.017, 0.6657], ["Ga", 0.8497, 0.5323, 0.6658], ["O", 0.328, 0.8155, 0.9134], ["Ga", 0.4187, 0.8879, 0.7467], ["Ga", 0.357, 0.0928, 0.7717], ["O", 0.1438, 0.3606, 0.7424], ["Ga", 0.5309, 0.5312, 0.768], ["Ga", 0.7223, 0.8656, 0.7313], ["O", 0.1653, 0.8389, 0.9641], ["O", 0.421, 0.1564, 0.8109], ["O", 0.8904, 0.4439, 0.8124], ["Ga", 0.5593, 0.1444, 0.8329], ["Ga", 0.3945, 0.7039, 0.7938], ["O", 0.8195, 0.1485, 0.9632], ["Ga", 0.6563, 0.9868, 0.8769], ["O", 0.3123, 0.1605, 0.6394], ["Ga", 0.6605, 0.675, 0.938], ["Ga", 0.1048, 0.8503, 0.7059], ["Ga", 0.9519, 0.3192, 0.8963], ["Ga", 0.8134, 0.6282, 0.745], ["O", 0.5105, 0.6851, 0.9204], ["Ga", 0.0061, 0.3486, 0.6657], ["O", 0.2308, 0.8477, 0.7348], ["O", 0.6611, 0.0016, 0.9184], ["O", 0.9983, 0.024, 0.64], ["Ba", 0.1115, 0.4149, 0.799], ["O", 0.2735, 0.6947, 0.8242], ["O", 0.3315, 0.1703, 0.9645], ["O", 0.6511, 0.4886, 0.9127], ["Ga", 0.1582, 0.1626, 0.6656], ["O", 0.3164, 0.6533, 0.639], ["Ga", 0.7837, 0.5325, 0.8113], ["O", 0.5076, 0.0525, 0.6385], ["O", 0.831, 0.8433, 0.9203], ["O", 0.0288, 0.6796, 0.6842], ["O", 0.7882, 0.8596, 0.6932], ["O", 0.6918, 0.8458, 0.6397], ["O", 0.5123, 0.9985, 0.9631], ["O", 0.8234, 0.6655, 0.6396], ["O", 0.3485, 0.8631, 0.6817], ["O", 0.4989, 0.0035, 0.8624], ["Ga", 0.9748, 0.8197, 0.9004], ["Ga", 0.4689, 0.3258, 0.9338], ["Ga", 0.8311, 0.5033, 0.9363], ["O", 0.5097, 0.8942, 0.7879], ["Ga", 0.7047, 0.9846, 0.7954], ["O", 0.8043, 0.6418, 0.9621], ["Ga", 0.2598, 0.2927, 0.7286], ["O", 0.178, 0.524, 0.6874], ["Ba", 0.1508, 0.1551, 0.8678], ["O", 0.1645, 0.9776, 0.9104], ["O", 0.2347, 0.9417, 0.8592], ["O", 0.7851, 0.8921, 0.8139], ["O", 0.0278, 0.5482, 0.75], ["O", 0.7162, 0.437, 0.7377], ["O", 0.7456, 0.6074, 0.8463], ["O", 0.6803, 0.6947, 0.7509], ["O", 0.8474, 0.3595, 0.6831], ["Ga", 0.4125, 0.3367, 0.8181], ["O", 0.8082, 0.3336, 0.9169], ["O", 0.5567, 0.8756, 0.7254], ["Ga", 0.5169, 0.8566, 0.6853], ["O", 0.4841, 0.161, 0.9154], ["O", 0.2163, 0.2493, 0.8136], ["O", 0.3216, 0.6869, 0.9635], ["O", 0.3208, 0.3289, 0.9127], ["Ba", 0.784, 0.2408, 0.7371], ["O", 0.9984, 0.1813, 0.6836], ["Ga", 0.351, 0.9836, 0.8937], ["O", 0.2377, 0.1405, 0.7519], ["Ga", 0.2581, 0.8561, 0.8283], ["O", 0.9734, 0.8041, 0.7361], ["O", 0.6973, 0.5441, 0.6865], ["O", 0.4984, 0.087, 0.7517], ["Ga", 0.4872, 0.8283, 0.9385], ["O", 0.8444, 0.1872, 0.638], ["O", 0.4975, 0.6721, 0.6833], ["Ga", 0.173, 0.5387, 0.7298], ["O", 0.5261, 0.2065, 0.6881], ["O", 0.1928, 0.8452, 0.6378], ["O", 0.5104, 0.4898, 0.9624], ["O", 0.3185, 0.6765, 0.7555], ["O", 0.4186, 0.549, 0.7969], ["O", 0.0112, 0.5127, 0.639], ["Ga", 0.0875, 0.7345, 0.7634], ["O", 0.2968, 0.3282, 0.6875], ["Ga", 0.1563, 0.6626, 0.9351], ["Ga", 0.1879, 0.6949, 0.6623], ["Ga", 0.3405, 0.5061, 0.6657], ["O", 0.4983, 0.522, 0.6397], ["O", 0.6966, 0.3571, 0.6385], ["O", 0.9972, 0.5277, 0.963], ["Ga", 0.5728, 0.3799, 0.7086], ["O", 0.1931, 0.0238, 0.6868], ["O", 0.4563, 0.4184, 0.7349], ["O", 0.2114, 0.8906, 0.7908], ["Ga", 0.6693, 0.6836, 0.6661], ["O", 0.0352, 0.3937, 0.8591], ["O", 0.0077, 0.0109, 0.9645], ["O", 0.6612, 0.3263, 0.9625], ["O", 0.9499, 0.8821, 0.8645], ["O", 0.6703, 0.8362, 0.9646], ["O", 0.8069, 0.0164, 0.7592], ["Ga", 0.18, 0.351, 0.93], ["O", 0.6739, 0.3194, 0.853], ["O", 0.7182, 0.149, 0.8132], ["O", 0.8989, 0.6755, 0.784], ["O", 0.1676, 0.3292, 0.9677], ["O", 0.169, 0.3493, 0.6395], ["O", 0.9876, 0.6606, 0.9144], ["Ba", 0.3582, 0.5935, 0.8743], ["Ga", 0.357, 0.0402, 0.6659], ["Ga", 0.8524, 0.0204, 0.9374], ["O", 0.6192, 0.811, 0.8639], ["Ga", 0.6278, 0.4489, 0.8714], ["O", 0.138, 0.4887, 0.9152], ["Ga", 0.6739, 0.202, 0.6634], ["Ga", 0.1711, 0.0055, 0.9492], ["Ga", 0.7694, 0.7974, 0.8485], ["Ga", 0.8467, 0.3093, 0.8422], ["Ba", 0.0182, 0.9891, 0.7857]]}, "structure_after_r2scan": {"lattice_angstrom": [[9.228, 5.328, 0.0], [-9.228, 5.328, 0.0], [0.0, 0.0, 45.452]], "sites_fractional": [["Si", 0.0028, 0.5038, 0.6022], ["Si", 0.1721, 0.8368, 0.6027], ["Si", 0.0007, 0.0034, 0.6036], ["Si", 0.1681, 0.3373, 0.6025], ["Si", 0.3325, 0.666, 0.603], ["Si", 0.3314, 0.1666, 0.6033], ["Si", 0.5007, 0.5026, 0.6035], ["Si", 0.6708, 0.8357, 0.6036], ["Si", 0.5019, 0.0089, 0.6027], ["Si", 0.6724, 0.3386, 0.6029], ["Si", 0.8335, 0.6683, 0.6035], ["Si", 0.8362, 0.171, 0.6017], ["C", 0.1686, 0.6689, 0.5886], ["C", 0.3348, 0.0038, 0.5884], ["C", 0.167, 0.1697, 0.5895], ["C", 0.3349, 0.5016, 0.589], ["C", 0.5016, 0.8369, 0.5912], ["C", 0.5012, 0.3348, 0.5905], ["C", 0.6675, 0.6684, 0.5894], ["C", 0.8346, 0.0024, 0.5892], ["C", 0.6697, 0.1707, 0.5886], ["C", 0.8367, 0.5046, 0.5889], ["C", 0.0019, 0.8361, 0.5905], ["C", 0.0025, 0.3371, 0.5888], ["Si", 0.1669, 0.6669, 0.5474], ["Si", 0.3336, 0.0008, 0.5474], ["Si", 0.1666, 0.1671, 0.5478], ["Si", 0.3336, 0.5001, 0.5476], ["Si", 0.5002, 0.8339, 0.5483], ["Si", 0.5001, 0.3333, 0.5482], ["Si", 0.6667, 0.6668, 0.5478], ["Si", 0.8334, 0.0001, 0.5476], ["Si", 0.667, 0.1673, 0.5474], ["Si", 0.834, 0.501, 0.5475], ["Si", 0.0002, 0.8337, 0.5482], ["Si", 0.0006, 0.3341, 0.5473], ["C", 0.1667, 0.5, 0.5338], ["C", 0.3333, 0.8333, 0.5338], ["C", 0.1667, 1.0, 0.5338], ["C", 0.3333, 0.3333, 0.5338], ["C", 0.5, 0.6667, 0.5338], ["C", 0.5, 0.1667, 0.5338], ["C", 0.6667, 0.5, 0.5338], ["C", 0.8333, 0.8333, 0.5338], ["C", 0.6667, 1.0, 0.5338], ["C", 0.8333, 0.3333, 0.5338], ["C", 0.0, 0.6667, 0.5338], ["C", 0.0, 0.1667, 0.5338], ["Si", 0.1667, 0.5, 0.4921], ["Si", 0.3333, 0.8333, 0.4921], ["Si", 0.1667, 1.0, 0.4921], ["Si", 0.3333, 0.3333, 0.4921], ["Si", 0.5, 0.6667, 0.4921], ["Si", 0.5, 0.1667, 0.4921], ["Si", 0.6667, 0.5, 0.4921], ["Si", 0.8333, 0.8333, 0.4921], ["Si", 0.6667, 1.0, 0.4921], ["Si", 0.8333, 0.3333, 0.4921], ["Si", 0.0, 0.6667, 0.4921], ["Si", 0.0, 0.1667, 0.4921], ["C", 0.1667, 0.6667, 0.4783], ["C", 0.3333, 0.0, 0.4783], ["C", 0.1667, 0.1667, 0.4783], ["C", 0.3333, 0.5, 0.4783], ["C", 0.5, 0.8333, 0.4783], ["C", 0.5, 0.3333, 0.4783], ["C", 0.6667, 0.6667, 0.4783], ["C", 0.8333, 0.0, 0.4783], ["C", 0.6667, 0.1667, 0.4783], ["C", 0.8333, 0.5, 0.4783], ["C", 0.0, 0.8333, 0.4783], ["C", 0.0, 0.3333, 0.4783], ["Si", 0.1667, 0.6667, 0.4367], ["Si", 0.3333, 0.0, 0.4367], ["Si", 0.1667, 0.1667, 0.4367], ["Si", 0.3333, 0.5, 0.4367], ["Si", 0.5, 0.8333, 0.4367], ["Si", 0.5, 0.3333, 0.4367], ["Si", 0.6667, 0.6667, 0.4367], ["Si", 0.8333, 0.0, 0.4367], ["Si", 0.6667, 0.1667, 0.4367], ["Si", 0.8333, 0.5, 0.4367], ["Si", 0.0, 0.8333, 0.4367], ["Si", 0.0, 0.3333, 0.4367], ["C", 1.0, 0.5, 0.423], ["C", 0.1667, 0.8333, 0.423], ["C", 0.0, 0.0, 0.423], ["C", 0.1667, 0.3333, 0.423], ["C", 0.3333, 0.6667, 0.423], ["C", 0.3333, 0.1667, 0.423], ["C", 0.5, 0.5, 0.423], ["C", 0.6667, 0.8333, 0.423], ["C", 0.5, 1.0, 0.423], ["C", 0.6667, 0.3333, 0.423], ["C", 0.8333, 0.6667, 0.423], ["C", 0.8333, 0.1667, 0.423], ["Si", 1.0, 0.5, 0.3813], ["Si", 0.1667, 0.8333, 0.3813], ["Si", 0.0, 0.0, 0.3813], ["Si", 0.1667, 0.3333, 0.3813], ["Si", 0.3333, 0.6667, 0.3813], ["Si", 0.3333, 0.1667, 0.3813], ["Si", 0.5, 0.5, 0.3813], ["Si", 0.6667, 0.8333, 0.3813], ["Si", 0.5, 1.0, 0.3813], ["Si", 0.6667, 0.3333, 0.3813], ["Si", 0.8333, 0.6667, 0.3813], ["Si", 0.8333, 0.1667, 0.3813], ["C", 0.1667, 0.6667, 0.3675], ["C", 0.3333, 0.0, 0.3675], ["C", 0.1667, 0.1667, 0.3675], ["C", 0.3333, 0.5, 0.3675], ["C", 0.5, 0.8333, 0.3675], ["C", 0.5, 0.3333, 0.3675], ["C", 0.6667, 0.6667, 0.3675], ["C", 0.8333, 0.0, 0.3675], ["C", 0.6667, 0.1667, 0.3675], ["C", 0.8333, 0.5, 0.3675], ["C", 0.0, 0.8333, 0.3675], ["C", 0.0, 0.3333, 0.3675], ["H", 0.1667, 0.6667, 0.3439], ["H", 0.3333, 0.0, 0.3439], ["H", 0.1667, 0.1667, 0.3439], ["H", 0.3333, 0.5, 0.3439], ["H", 0.5, 0.8333, 0.3439], ["H", 0.5, 0.3333, 0.3439], ["H", 0.6667, 0.6667, 0.3439], ["H", 0.8333, 0.0, 0.3439], ["H", 0.6667, 0.1667, 0.3439], ["H", 0.8333, 0.5, 0.3439], ["H", 0.0, 0.8333, 0.3439], ["H", 0.0, 0.3333, 0.3439], ["Si", 0.9967, 0.4982, 0.9994], ["Si", 0.1634, 0.8278, 0.0005], ["Si", 0.9981, 0.9977, 0.0012], ["Si", 0.1646, 0.3305, 0.0021], ["Si", 0.3281, 0.6636, 0.9997], ["Si", 0.332, 0.1647, 0.0012], ["Si", 0.4971, 0.4933, 0.9987], ["Si", 0.6651, 0.8294, 0.0009], ["Si", 0.4988, 0.9949, 0.9993], ["Si", 0.6632, 0.3267, 0.9994], ["Si", 0.8256, 0.6573, 0.9985], ["Si", 0.8298, 0.1602, 0.9991], ["C", 0.1629, 0.6624, 0.014], ["C", 0.3318, 0.9965, 0.0134], ["C", 0.1652, 0.1628, 0.0149], ["C", 0.3338, 0.4993, 0.0135], ["C", 0.4974, 0.8291, 0.0136], ["C", 0.4987, 0.3295, 0.0135], ["C", 0.663, 0.6615, 0.0133], ["C", 0.8318, 0.9967, 0.0141], ["C", 0.6643, 0.1624, 0.0132], ["C", 0.829, 0.4946, 0.0132], ["C", 0.9948, 0.8273, 0.013], ["C", 0.9951, 0.3302, 0.0133], ["Si", 0.1658, 0.6657, 0.0554], ["Si", 0.3333, 0.9994, 0.0552], ["Si", 0.1664, 0.1657, 0.0559], ["Si", 0.3343, 0.5007, 0.0551], ["Si", 0.4993, 0.8325, 0.0552], ["Si", 0.4999, 0.3328, 0.0553], ["Si", 0.6659, 0.6655, 0.055], ["Si", 0.8333, 0.9998, 0.0555], ["Si", 0.6663, 0.1661, 0.055], ["Si", 0.8325, 0.4989, 0.055], ["Si", 0.9984, 0.8317, 0.055], ["Si", 0.9984, 0.3328, 0.055], ["C", 0.1667, 0.5, 0.0691], ["C", 0.3333, 0.8333, 0.0691], ["C", 0.1667, 1.0, 0.0691], ["C", 0.3333, 0.3333, 0.0691], ["C", 0.5, 0.6667, 0.0691], ["C", 0.5, 0.1667, 0.0691], ["C", 0.6667, 0.5, 0.0691], ["C", 0.8333, 0.8333, 0.0691], ["C", 0.6667, 1.0, 0.0691], ["C", 0.8333, 0.3333, 0.0691], ["C", 0.0, 0.6667, 0.0691], ["C", 0.0, 0.1667, 0.0691], ["Si", 0.1667, 0.5, 0.1108], ["Si", 0.3333, 0.8333, 0.1108], ["Si", 0.1667, 1.0, 0.1108], ["Si", 0.3333, 0.3333, 0.1108], ["Si", 0.5, 0.6667, 0.1108], ["Si", 0.5, 0.1667, 0.1108], ["Si", 0.6667, 0.5, 0.1108], ["Si", 0.8333, 0.8333, 0.1108], ["Si", 0.6667, 1.0, 0.1108], ["Si", 0.8333, 0.3333, 0.1108], ["Si", 0.0, 0.6667, 0.1108], ["Si", 0.0, 0.1667, 0.1108], ["C", 0.1667, 0.6667, 0.1247], ["C", 0.3333, 0.0, 0.1247], ["C", 0.1667, 0.1667, 0.1247], ["C", 0.3333, 0.5, 0.1247], ["C", 0.5, 0.8333, 0.1247], ["C", 0.5, 0.3333, 0.1247], ["C", 0.6667, 0.6667, 0.1247], ["C", 0.8333, 0.0, 0.1247], ["C", 0.6667, 0.1667, 0.1247], ["C", 0.8333, 0.5, 0.1247], ["C", 0.0, 0.8333, 0.1247], ["C", 0.0, 0.3333, 0.1247], ["Si", 0.1667, 0.6667, 0.1662], ["Si", 0.3333, 0.0, 0.1662], ["Si", 0.1667, 0.1667, 0.1662], ["Si", 0.3333, 0.5, 0.1662], ["Si", 0.5, 0.8333, 0.1662], ["Si", 0.5, 0.3333, 0.1662], ["Si", 0.6667, 0.6667, 0.1662], ["Si", 0.8333, 0.0, 0.1662], ["Si", 0.6667, 0.1667, 0.1662], ["Si", 0.8333, 0.5, 0.1662], ["Si", 0.0, 0.8333, 0.1662], ["Si", 0.0, 0.3333, 0.1662], ["C", 1.0, 0.5, 0.1799], ["C", 0.1667, 0.8333, 0.1799], ["C", 0.0, 0.0, 0.1799], ["C", 0.1667, 0.3333, 0.1799], ["C", 0.3333, 0.6667, 0.1799], ["C", 0.3333, 0.1667, 0.1799], ["C", 0.5, 0.5, 0.1799], ["C", 0.6667, 0.8333, 0.1799], ["C", 0.5, 1.0, 0.1799], ["C", 0.6667, 0.3333, 0.1799], ["C", 0.8333, 0.6667, 0.1799], ["C", 0.8333, 0.1667, 0.1799], ["Si", 1.0, 0.5, 0.2216], ["Si", 0.1667, 0.8333, 0.2216], ["Si", 0.0, 0.0, 0.2216], ["Si", 0.1667, 0.3333, 0.2216], ["Si", 0.3333, 0.6667, 0.2216], ["Si", 0.3333, 0.1667, 0.2216], ["Si", 0.5, 0.5, 0.2216], ["Si", 0.6667, 0.8333, 0.2216], ["Si", 0.5, 1.0, 0.2216], ["Si", 0.6667, 0.3333, 0.2216], ["Si", 0.8333, 0.6667, 0.2216], ["Si", 0.8333, 0.1667, 0.2216], ["C", 0.1667, 0.6667, 0.2355], ["C", 0.3333, 0.0, 0.2355], ["C", 0.1667, 0.1667, 0.2355], ["C", 0.3333, 0.5, 0.2355], ["C", 0.5, 0.8333, 0.2355], ["C", 0.5, 0.3333, 0.2355], ["C", 0.6667, 0.6667, 0.2355], ["C", 0.8333, 0.0, 0.2355], ["C", 0.6667, 0.1667, 0.2355], ["C", 0.8333, 0.5, 0.2355], ["C", 0.0, 0.8333, 0.2355], ["C", 0.0, 0.3333, 0.2355], ["H", 0.1667, 0.6667, 0.259], ["H", 0.3333, 0.0, 0.259], ["H", 0.1667, 0.1667, 0.259], ["H", 0.3333, 0.5, 0.259], ["H", 0.5, 0.8333, 0.259], ["H", 0.5, 0.3333, 0.259], ["H", 0.6667, 0.6667, 0.259], ["H", 0.8333, 0.0, 0.259], ["H", 0.6667, 0.1667, 0.259], ["H", 0.8333, 0.5, 0.259], ["H", 0.0, 0.8333, 0.259], ["H", 0.0, 0.3333, 0.259], ["Ga", 0.6421, 0.1502, 0.9361], ["O", 0.6803, 0.0281, 0.6802], ["O", 0.4377, 0.3591, 0.8568], ["O", 0.8098, 0.1305, 0.8695], ["O", 0.5845, 0.4136, 0.7957], ["O", 0.9932, 0.1682, 0.9158], ["Ga", 0.8355, 0.0017, 0.6657], ["Ga", 0.85, 0.5199, 0.6653], ["O", 0.3196, 0.7969, 0.9136], ["Ga", 0.4152, 0.8599, 0.7466], ["Ga", 0.3497, 0.0632, 0.7715], ["O", 0.144, 0.337, 0.7421], ["Ga", 0.5269, 0.5034, 0.7677], ["Ga", 0.7216, 0.8426, 0.7311], ["O", 0.1622, 0.832, 0.9642], ["O", 0.4146, 0.1284, 0.8106], ["O", 0.8842, 0.4169, 0.8134], ["Ga", 0.5536, 0.1154, 0.832], ["Ga", 0.3873, 0.6721, 0.7932], ["O", 0.8143, 0.1375, 0.9632], ["Ga", 0.6469, 0.9598, 0.8772], ["O", 0.31, 0.1495, 0.6394], ["Ga", 0.6556, 0.6633, 0.939], ["Ga", 0.1057, 0.836, 0.7067], ["Ga", 0.944, 0.298, 0.8967], ["Ga", 0.8096, 0.6051, 0.7447], ["O", 0.5059, 0.6718, 0.9208], ["Ga", 0.0048, 0.3349, 0.6656], ["O", 0.2273, 0.821, 0.7351], ["O", 0.6513, 0.9838, 0.9184], ["O", 0.9974, 0.0146, 0.6399], ["Ba", 0.1008, 0.3827, 0.798], ["O", 0.2665, 0.6621, 0.8238], ["O", 0.3286, 0.1631, 0.9641], ["O", 0.6415, 0.466, 0.9123], ["Ga", 0.1576, 0.1485, 0.6655], ["O", 0.3154, 0.6451, 0.6391], ["Ga", 0.7764, 0.5042, 0.8114], ["O", 0.5077, 0.0427, 0.6384], ["O", 0.8265, 0.8285, 0.9205], ["O", 0.0284, 0.6679, 0.6842], ["O", 0.7894, 0.8432, 0.6931], ["O", 0.6911, 0.8368, 0.6398], ["O", 0.5081, 0.9898, 0.963], ["O", 0.8204, 0.6557, 0.6397], ["O", 0.3487, 0.8499, 0.682], ["O", 0.4896, 0.9749, 0.8617], ["Ga", 0.9686, 0.8011, 0.9012], ["Ga", 0.4628, 0.3131, 0.9337], ["Ga", 0.8245, 0.4858, 0.937], ["O", 0.5045, 0.8627, 0.7883], ["Ga", 0.6996, 0.955, 0.7952], ["O", 0.7998, 0.6303, 0.9622], ["Ga", 0.2569, 0.2662, 0.7281], ["O", 0.1762, 0.508, 0.6872], ["Ba", 0.137, 0.1317, 0.8676], ["O", 0.1585, 0.9617, 0.9103], ["O", 0.2236, 0.91, 0.8594], ["O", 0.7764, 0.859, 0.8138], ["O", 0.0298, 0.522, 0.7513], ["O", 0.7157, 0.4146, 0.7371], ["O", 0.7358, 0.5772, 0.8464], ["O", 0.6745, 0.6691, 0.7505], ["O", 0.8473, 0.3462, 0.683], ["Ga", 0.4051, 0.3079, 0.8179], ["O", 0.8014, 0.3165, 0.9166], ["O", 0.5613, 0.8628, 0.7252], ["Ga", 0.5173, 0.8433, 0.6851], ["O", 0.4757, 0.1428, 0.9148], ["O", 0.2083, 0.2205, 0.8139], ["O", 0.318, 0.677, 0.9636], ["O", 0.3128, 0.3122, 0.9125], ["Ba", 0.7712, 0.209, 0.7359], ["O", 0.9968, 0.1668, 0.6834], ["Ga", 0.3409, 0.9626, 0.8937], ["O", 0.2307, 0.1122, 0.7519], ["Ga", 0.2531, 0.8243, 0.829], ["O", 0.972, 0.781, 0.7369], ["O", 0.6969, 0.5301, 0.6868], ["O", 0.4926, 0.0577, 0.7524], ["Ga", 0.4798, 0.8142, 0.9386], ["O", 0.8426, 0.1798, 0.638], ["O", 0.4965, 0.6581, 0.6834], ["Ga", 0.1716, 0.5137, 0.7294], ["O", 0.5258, 0.1896, 0.6878], ["O", 0.1962, 0.8396, 0.6381], ["O", 0.5081, 0.4821, 0.9624], ["O", 0.3228, 0.6509, 0.754], ["O", 0.4094, 0.5156, 0.7961], ["O", 0.0094, 0.507, 0.639], ["Ga", 0.0825, 0.707, 0.7636], ["O", 0.2954, 0.3133, 0.6873], ["Ga", 0.1498, 0.6425, 0.9349], ["Ga", 0.1866, 0.6842, 0.662], ["Ga", 0.3385, 0.4933, 0.6655], ["O", 0.497, 0.5126, 0.6396], ["O", 0.6969, 0.3482, 0.6386], ["O", 0.9937, 0.5163, 0.9631], ["Ga", 0.5735, 0.362, 0.7077], ["O", 0.193, 0.0101, 0.6874], ["O", 0.4533, 0.3879, 0.7351], ["O", 0.2062, 0.859, 0.7914], ["Ga", 0.6676, 0.6683, 0.6656], ["O", 0.0288, 0.364, 0.8592], ["O", 0.0057, 0.0036, 0.9644], ["O", 0.6598, 0.3177, 0.9623], ["O", 0.9411, 0.8553, 0.8647], ["O", 0.6703, 0.8295, 0.9645], ["O", 0.8064, 0.9903, 0.7598], ["Ga", 0.1704, 0.3305, 0.93], ["O", 0.6657, 0.2883, 0.853], ["O", 0.7144, 0.1204, 0.813], ["O", 0.8924, 0.6465, 0.784], ["O", 0.1677, 0.3301, 0.9678], ["O", 0.1675, 0.3423, 0.6396], ["O", 0.9807, 0.6418, 0.9147], ["Ba", 0.3546, 0.5643, 0.8745], ["Ga", 0.3545, 0.0246, 0.6652], ["Ga", 0.8435, 0.0029, 0.9386], ["O", 0.6121, 0.7845, 0.8641], ["Ga", 0.6194, 0.4171, 0.8716], ["O", 0.1302, 0.4697, 0.9148], ["Ga", 0.675, 0.1891, 0.6624], ["Ga", 0.1683, 0.9961, 0.9491], ["Ga", 0.7603, 0.767, 0.8488], ["Ga", 0.8395, 0.2801, 0.8424], ["Ba", 0.0135, 0.9593, 0.7871]]}, "definitions": "The barrier for holes is the channel's valence edge less the insulator's, and that for electrons is the insulator's conduction edge less the channel's. By our own rule, the glass's valence edge passes over one filled level for every 20 anions, which in oxides usually puts it 0.2 to 0.7 eV under the highest, and with nitrogen can put it further. Its conduction edge passes over up to as many empty levels that are spread over fewer than ten atoms.", "run_times": ["r²SCAN and HSE06 on the channel's crystal (8 atoms): 8 s on 16 vCPUs (Intel Xeon).", "melt, quench and vibrations of the glass with PET-MAD, 6 runs (120 atoms): 2,354 to 5,674 s each on 4 vCPUs (AMD EPYC).", "r²SCAN relaxation of the glass in the DFT code, 6 runs (120 atoms): 189 to 920 s each on 16 vCPUs (AMD EPYC, Intel Xeon).", "levels of the glass in the DFT code, once with HSE06 and twice with dielectric-dependent PBE0, 6 runs (120 atoms): 683 to 1,660 s each on 16 vCPUs (Intel Xeon).", "melt and quench of the insulator on the channel with PET-MAD, 10 runs (295 atoms): 1,328 to 2,209 s each on 16 vCPUs (AMD EPYC).", "r²SCAN relaxation of the stack in the DFT code, 10 runs (391 atoms): 235 to 447 s each on 16 vCPUs (Intel Xeon)."]}